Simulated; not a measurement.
{"formula": "HfTi2Ni2Pd2As4", "space_group": "Pm", "property": "band gap", "method": {"name": "HSE06, without phonons or spin–orbit coupling, but for the values that name the coupling", "program": "dft", "known_error": "In our tests HSE06 closed several narrow gaps, of up to 0.3 eV, and an optical one of 0.75 eV. A zero can also be false where the real crystal has a lower symmetry."}, "values": {"band_gap_eV": 0.0, "band_gap_with_spin_orbit_eV": 0.0}, "structure": {"cell": {"a": 6.469, "b": 3.768, "c": 7.268, "beta": 90.56}, "sites": [["Hf", "1a", 0, 0, 0], ["Ti", "1a", 0.4895, 0, 0.8678], ["Ti", "1b", 0.5609, 0.5, 0.4847], ["Ni", "1a", 0.4111, 0, 0.232], ["Ni", "1b", 0.6507, 0.5, 0.1201], ["Pd", "1a", 0.8898, 0, 0.613], ["Pd", "1b", 0.1878, 0.5, 0.7398], ["As", "1a", 0.2931, 0, 0.5361], ["As", "1a", 0.7779, 0, 0.2923], ["As", "1b", 0.2825, 0.5, 0.0826], ["As", "1b", 0.761, 0.5, 0.8117]], "relaxed_in": "r²SCAN", "starting_structure": "a calculated one from the Open Quantum Materials Database"}, "ground_state": {"method": "r²SCAN", "program": "dft", "energy_above_hull_meV_per_atom": 24, "band_gap_eV": 0.0, "band_gap_with_spin_orbit_eV": 0.0, "magnetic_order": "none"}, "notes_on_the_results": {"notes": ["The valence and conduction bands overlap, by at least 0.41 eV.", "When HSE06 is made self-consistent with spin–orbit coupling, any gap is still under 0.05 eV."]}, "run_times": {"this_property": ["HSE06 single point with band energies (11 atoms, 105 k-points, bands at 16 k-points): 71 s on 16 vCPUs (Intel Xeon).", "HSE06+SOC single point with band energies (11 atoms, 105 k-points, bands at 5 k-points): 7.6 min on 32 vCPUs (Intel Xeon).", "Together these used 4.4 vCPU-hours."]}}